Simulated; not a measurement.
{"material": "amorphous SiO₂/largely crystalline HfO₂ with an oxide layer of 75% Pm and 25% Mg", "family": "dipole layers between amorphous silica and largely crystalline hafnia", "design": {"dopant": "Pm", "codopant": "Mg", "share": 25}, "added_cations_1e14_per_cm2": {"Mg": 1.81, "Pm": 5.44}, "method": "Learned potentials made this structure. NEP89 quenched the two films, and PET-MAD relaxed them, and then, with every mass set to 25 u, melted the middle of the stack at 5000 K, held it at 3200 K for 4.5 ps, cooled it to 1400 K in 9 ps and then to 100 K, and relaxed it. r²SCAN in our DFT code at 500 eV (PAW, Γ point, dipole correction) then relaxed it for up to 12 steps, towards 0.12 eV/Å. Atoms tagged 0 stayed where the potentials put them, and those tagged 2 moved as one body. The undoped stacks' and crystalline oxides' values were calculated beforehand in our DFT code, with the same PAW files. A threshold shift is the vacuum step of a blank, which is the same stack with a layer of HfO₂, less this stack's. The learned potential is poor for open 4f shells, so it melted La in place of Pm, and only the DFT relaxation tells the two apart. There Pm is trivalent, with its 4f electrons held in the core, so their levels are left out of the gap.", "check_against_measurements": "This method missed its check: for six elements, differences between mean shifts were 0.32 V off, where 0.25 was allowed and predicting no change gives 0.44. That supports a large change's direction, and not its size. The other quantities are unchecked. No measured shift was compared for Pm.", "limits": "There is no silicon channel, gate metal or fixed charge, and the layer was put at the interface by hand. The potentials have no explicit long-range electrostatics. PET-MAD's energies favour large dipoles more than r²SCAN's do, so it probably exaggerates differences between layers. The slab's free faces can set its gap. The melt's height is fixed by an assumed volume for each oxide, which the added thickness mostly repeats.", "note": "This is one small glass. Its step scatters from glass to glass by 0.6 to 1.2 V, depending on the layer, so only the mean of many is a prediction. A state's shares are as our DFT code divides it among the atoms, and another division would give other shares.", "caution": "Some of these results are doubtful; see the notes after them.", "zero_of_the_shifts": "The blank only adds HfO₂ to HfO₂, which should shift nothing, yet its vacuum step lies 0.26 ± 0.05 V from that of the stack with no layer, for an unknown cause. So the zero of these shifts is unsure by about that much, and those from the blank were mostly more negative than the measured ones.", "threshold_shift_of_all_cells_V": {"mean": -0.619, "standard_error": 0.078, "cells": 128, "mean_from_the_stack_with_no_layer": -0.355}, "r2SCAN": {"vacuum_step_hafnia_less_silica_eV": -0.453, "slab_gap_eV": 3.844, "highest_filled_state_shares": {"Si": 0.0, "O": 0.95, "Hf": 0.05, "Pm": 0.0, "Mg": 0.0}, "lowest_empty_state_shares": {"Si": 0.05, "O": 0.54, "Hf": 0.0, "Pm": 0.39, "Mg": 0.02}, "threshold_shift_V": -1.24, "largest_force_left_eV_per_angstrom": 0.208, "dopants": {"Mg": {"effective_coordination_number": 4.33, "oxygen_bond_angstrom": 2.005, "share_of_its_oxygens_on_Si": 0.5, "share_of_its_oxygens_on_Hf": 0.62}, "Pm": {"effective_coordination_number": 5.1, "oxygen_bond_angstrom": 2.35, "share_of_its_oxygens_on_Si": 0.67, "share_of_its_oxygens_on_Hf": 0.42}}, "Si_O_Si_bridges": 40, "oxygens_on_one_Si": 16, "O_O_bonds": 0}, "structure_from_the_learned_potentials": {"cell_angstrom": [10.5, 10.5, 29.0], "elements": "Si O O O O O Si O O O O O Si Si O Si O O O Si O O O Si O Si Si Si O O Si Si O Si Si Si O O O Si Si O Si O O Si O O O O O Si O Si O O O O Si O Si O Si O O O O O O O O O O O O O O O Hf Hf O O O O O Hf Hf Hf Hf O O O O O O O Hf O Hf Hf O Hf O Hf Hf O O O O O Hf O O O O O O Hf O O O Hf O O Hf Hf O Hf O O Hf O Hf Hf O Hf O O O O O O Hf Hf O Pm Pm Mg O O Pm Pm O O O Pm O O O O O Mg Pm", "tags": "1101111100111111100001001000011101100010000010000010101010100010111001111112221212212121112122112122222122211121121221121211111222122122111222111111111111111111111", "positions_angstrom": [[10.157, 2.234, 11.908], [0.45, 1.135, 12.792], [5.498, 1.942, 7.89], [7.386, 7.681, 13.873], [8.652, 2.335, 12.466], [3.64, 7.648, 10.207], [2.498, 6.695, 9.553], [5.228, 8.064, 15.409], [8.62, 5.064, 6.791], [3.021, 6.167, 8.097], [2.261, 8.739, 16.118], [7.621, 6.102, 11.735], [4.983, 8.425, 10.658], [5.412, 4.005, 13.518], [1.575, 8.796, 13.601], [1.3, 5.511, 14.837], [5.714, 5.655, 13.481], [2.45, 4.68, 5.888], [6.457, 4.384, 8.119], [3.416, 8.642, 6.352], [3.221, 0.674, 7.53], [8.384, 5.969, 9.261], [1.993, 8.897, 7.148], [6.089, 3.212, 7.068], [2.529, 5.522, 15.887], [8.752, 9.887, 7.413], [2.376, 6.126, 6.582], [6.188, 8.374, 7.902], [5.011, 3.895, 6.065], [3.847, 1.642, 10.02], [1.039, 8.461, 15.074], [3.506, 0.512, 11.185], [9.232, 0.253, 6.113], [8.808, 6.602, 10.713], [1.001, 5.156, 11.77], [0.744, 7.982, 7.674], [3.233, 3.182, 7.883], [9.786, 8.64, 7.585], [1.143, 7.59, 9.234], [7.53, 5.58, 7.906], [8.826, 3.444, 6.692], [0.48, 1.343, 7.731], [0.002, 1.269, 6.171], [3.533, 9.895, 5.321], [2.104, 5.526, 10.61], [3.462, 3.5, 6.284], [7.404, 2.807, 6.22], [4.726, 8.61, 7.285], [8.807, 0.345, 8.732], [3.287, 2.171, 5.377], [5.576, 7.78, 11.996], [3.953, 1.818, 8.432], [6.318, 10.173, 14.296], [2.821, 0.724, 5.924], [7.696, 8.824, 16.171], [9.991, 2.781, 5.764], [3.714, 1.083, 12.691], [9.069, 2.975, 8.234], [6.6, 6.787, 12.745], [6.768, 6.92, 7.484], [9.789, 1.638, 8.791], [0.836, 6.633, 6.744], [6.634, 8.703, 14.938], [7.237, 9.408, 7.239], [4.836, 10.008, 11.023], [10.211, 1.744, 10.336], [0.688, 3.552, 11.948], [3.229, 7.18, 5.67], [1.272, 0.677, 5.41], [10.129, 5.834, 11.32], [5.802, 3.179, 12.204], [6.112, 8.418, 9.506], [0.919, 5.283, 19.767], [8.902, 5.369, 19.996], [6.108, 8.829, 19.819], [9.973, 5.327, 23.63], [1.916, 5.333, 23.669], [7.484, 3.585, 21.861], [2.324, 1.695, 18.117], [0.768, 0.077, 23.25], [6.588, 3.623, 17.932], [10.01, 3.576, 21.672], [1.917, 8.826, 23.669], [3.876, 3.947, 13.961], [4.718, 5.339, 23.611], [10.315, 0.037, 19.588], [3.348, 8.831, 22.134], [10.372, 3.538, 19.531], [2.371, 5.328, 18.26], [3.593, 8.806, 19.962], [4.719, 1.838, 23.612], [0.406, 6.87, 15.148], [10.01, 7.079, 21.673], [4.759, 7.083, 21.652], [8.978, 10.434, 18.095], [6.125, 1.861, 19.71], [8.601, 5.334, 22.157], [1.397, 3.518, 17.985], [8.6, 1.834, 22.156], [0.768, 7.079, 23.251], [7.486, 7.086, 21.861], [6.009, 0.087, 23.244], [4.718, 8.836, 23.608], [2.327, 8.732, 18.307], [0.77, 3.578, 23.251], [2.23, 0.079, 21.851], [4.758, 3.582, 21.656], [2.688, 1.552, 16.038], [9.0, 7.196, 18.033], [3.594, 5.34, 19.992], [6.01, 3.586, 23.244], [0.901, 8.794, 19.823], [6.422, 7.041, 18.005], [7.158, 5.336, 23.674], [3.616, 1.855, 19.732], [2.232, 3.582, 21.854], [9.973, 8.835, 23.628], [7.565, 8.811, 18.418], [8.876, 1.83, 19.954], [1.92, 1.828, 23.669], [6.47, 0.074, 17.994], [6.01, 7.086, 23.241], [7.902, 5.625, 16.22], [3.754, 7.02, 17.96], [5.014, 7.053, 19.562], [7.718, 5.35, 18.317], [1.198, 7.042, 18.027], [3.349, 1.831, 22.137], [7.16, 1.838, 23.679], [7.482, 0.088, 21.862], [5.07, 3.642, 19.461], [7.158, 8.838, 23.675], [3.348, 5.334, 22.136], [5.036, 0.102, 19.496], [2.23, 7.082, 21.849], [8.6, 8.837, 22.155], [8.843, 8.8, 20.048], [1.221, 10.5, 18.017], [4.023, 4.112, 17.775], [4.757, 0.084, 21.656], [9.978, 1.828, 23.625], [10.008, 0.075, 21.67], [10.311, 7.05, 19.585], [7.667, 1.84, 18.273], [3.783, 10.374, 17.869], [2.142, 2.534, 14.042], [6.537, 1.194, 12.46], [9.07, 7.292, 16.023], [8.21, 1.662, 16.258], [9.087, 3.652, 17.979], [8.575, 3.633, 15.332], [0.388, 9.418, 11.757], [6.174, 5.324, 19.787], [6.298, 3.528, 14.782], [9.102, 8.163, 10.853], [4.986, 5.677, 16.098], [0.437, 4.146, 14.928], [1.622, 5.635, 13.198], [0.904, 1.778, 19.719], [2.198, 10.215, 10.795], [10.153, 9.167, 15.437], [8.966, 10.425, 16.157], [3.997, 10.197, 15.524]]}, "structure_after_r2SCAN": {"cell_angstrom": [10.5, 10.5, 29.0], "elements": "Si O O O O O Si O O O O O Si Si O Si O O O Si O O O Si O Si Si Si O O Si Si O Si Si Si O O O Si Si O Si O O Si O O O O O Si O Si O O O O Si O Si O Si O O O O O O O O O O O O O O O Hf Hf O O O O O Hf Hf Hf Hf O O O O O O O Hf O Hf Hf O Hf O Hf Hf O O O O O Hf O O O O O O Hf O O O Hf O O Hf Hf O Hf O O Hf O Hf Hf O Hf O O O O O O Hf Hf O Pm Pm Mg O O Pm Pm O O O Pm O O O O O Mg Pm", "tags": "1101111100111111100001001000011101100010000010000010101010100010111001111112221212212121112122112122222122211121121221121211111222122122111222111111111111111111111", "positions_angstrom": [[10.127, 2.287, 11.864], [0.371, 1.204, 12.789], [5.498, 1.942, 7.89], [7.248, 7.656, 13.662], [8.629, 2.511, 12.389], [3.573, 7.723, 10.106], [2.475, 6.721, 9.516], [4.951, 8.042, 15.014], [8.62, 5.064, 6.791], [3.021, 6.167, 8.097], [1.915, 8.621, 15.662], [7.637, 6.072, 11.602], [4.911, 8.436, 10.625], [5.313, 3.9, 13.227], [1.544, 8.594, 13.158], [1.018, 5.456, 14.556], [5.798, 5.482, 13.361], [2.45, 4.68, 5.888], [6.457, 4.384, 8.119], [3.416, 8.642, 6.352], [3.221, 0.674, 7.53], [8.435, 6.001, 9.196], [1.993, 8.897, 7.148], [6.089, 3.212, 7.068], [2.222, 5.444, 15.596], [8.752, 9.887, 7.413], [2.376, 6.126, 6.582], [6.188, 8.374, 7.902], [5.011, 3.895, 6.065], [3.812, 1.586, 10.004], [0.769, 8.354, 14.552], [3.385, 0.472, 11.153], [9.232, 0.253, 6.113], [8.835, 6.644, 10.639], [1.0, 5.14, 11.598], [0.744, 7.982, 7.674], [3.233, 3.182, 7.883], [9.786, 8.64, 7.585], [1.098, 7.571, 9.221], [7.53, 5.58, 7.906], [8.826, 3.444, 6.692], [0.48, 1.343, 7.731], [0.002, 1.269, 6.171], [3.533, 9.895, 5.321], [2.135, 5.487, 10.497], [3.462, 3.5, 6.284], [7.404, 2.807, 6.22], [4.726, 8.61, 7.285], [8.807, 0.345, 8.732], [3.287, 2.171, 5.377], [5.422, 7.565, 11.858], [3.953, 1.818, 8.432], [5.997, 10.145, 13.942], [2.821, 0.724, 5.924], [7.478, 8.789, 15.783], [9.991, 2.781, 5.764], [3.419, 1.011, 12.697], [9.069, 2.975, 8.234], [6.543, 6.675, 12.572], [6.768, 6.92, 7.484], [9.789, 1.638, 8.791], [0.836, 6.633, 6.744], [6.356, 8.716, 14.605], [7.237, 9.408, 7.239], [4.713, 9.963, 11.116], [10.165, 1.676, 10.34], [0.707, 3.538, 11.746], [3.229, 7.18, 5.67], [1.272, 0.677, 5.41], [10.14, 5.854, 11.217], [5.35, 3.182, 11.804], [6.073, 8.485, 9.501], [0.635, 5.124, 19.304], [8.621, 5.216, 19.479], [5.835, 8.668, 19.327], [9.69, 5.172, 23.122], [1.633, 5.177, 23.162], [7.201, 3.429, 21.354], [2.051, 1.504, 17.636], [0.485, -0.078, 22.742], [6.354, 3.428, 17.456], [9.727, 3.421, 21.165], [1.634, 8.671, 23.162], [3.943, 3.996, 14.046], [4.434, 5.183, 23.104], [10.056, -0.118, 19.106], [3.065, 8.676, 21.627], [10.106, 3.384, 19.028], [2.099, 5.177, 17.828], [3.324, 8.675, 19.46], [4.436, 1.683, 23.105], [0.078, 6.801, 14.722], [9.727, 6.923, 21.166], [4.476, 6.928, 21.145], [8.72, 10.262, 17.63], [5.849, 1.694, 19.226], [8.318, 5.179, 21.65], [1.17, 3.358, 17.514], [8.317, 1.679, 21.649], [0.485, 6.924, 22.744], [7.203, 6.931, 21.354], [5.726, -0.069, 22.737], [4.434, 8.681, 23.101], [2.054, 8.592, 17.821], [0.486, 3.423, 22.744], [1.947, -0.077, 21.344], [4.475, 3.426, 21.149], [2.426, 1.423, 15.571], [8.724, 7.029, 17.484], [3.334, 5.202, 19.512], [5.727, 3.43, 22.737], [0.632, 8.648, 19.33], [6.134, 6.877, 17.485], [6.874, 5.181, 23.166], [3.348, 1.701, 19.219], [1.949, 3.426, 21.347], [9.69, 8.68, 23.121], [7.302, 8.655, 17.943], [8.606, 1.7, 19.436], [1.636, 1.673, 23.162], [6.209, -0.084, 17.53], [5.727, 6.931, 22.734], [7.559, 5.415, 15.694], [3.481, 6.91, 17.477], [4.75, 6.907, 19.074], [7.436, 5.18, 17.809], [0.932, 6.887, 17.572], [3.066, 1.676, 21.63], [6.877, 1.682, 23.172], [7.199, -0.067, 21.355], [4.823, 3.487, 18.962], [6.874, 8.682, 23.168], [3.065, 5.178, 21.629], [4.748, -0.058, 18.98], [1.946, 6.926, 21.342], [8.317, 8.682, 21.648], [8.578, 8.616, 19.548], [0.914, 10.346, 17.496], [3.824, 4.069, 17.289], [4.474, -0.071, 21.148], [9.694, 1.673, 23.118], [9.725, -0.08, 21.163], [10.022, 6.896, 19.075], [7.383, 1.641, 17.782], [3.503, 10.224, 17.322], [2.116, 2.673, 13.828], [6.536, 1.433, 12.484], [8.619, 7.106, 15.441], [8.012, 1.482, 15.784], [8.87, 3.552, 17.427], [8.462, 3.473, 15.005], [0.246, 9.586, 11.658], [5.915, 5.176, 19.282], [6.364, 2.971, 14.079], [9.086, 8.208, 10.797], [4.611, 5.737, 15.723], [0.186, 4.079, 14.561], [1.636, 5.548, 13.031], [0.639, 1.619, 19.229], [2.073, 10.234, 10.677], [9.904, 9.191, 14.581], [8.863, 10.297, 15.711], [3.567, 10.044, 14.878]]}, "notes_on_the_results": {"known_limit": "Where our DFT code holds a lanthanide's 4f shell in the core, it uses pslibrary's PAW files with an added f projector. That projector was set by agreement with VASP, so a repeat in VASP isn't wholly independent. "}, "run_times": ["melt and quench of 2 cells with the learned potential PET-MAD, 64 runs (163 atoms): 2,687 to 6,973 s each on 4 vCPUs (AMD EPYC, Intel Xeon).", "r²SCAN relaxation in our DFT code, 128 runs (163 atoms): 160 to 1,145 s each on 16 vCPUs (AMD EPYC, Intel Xeon).", "HSE06 single point in our DFT code, 4 runs (163 atoms): 549 to 961 s each on 16 vCPUs (AMD EPYC, Intel Xeon)."]}